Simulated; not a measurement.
{"formula": "Ag2OF2", "space_group": "C2/m", "property": "altermagnetism and spin splitting", "method": {"name": "r²SCAN", "program": "dft", "known_error": "Its classing of a given order agreed with a second analysis for all 137 antiferromagnets in our tests, so it is as sure as the calculated order and structure."}, "notes": ["The remaining notes are on the crystal's structure and ground state.", "Where the moments lie on non-metals, the gap in r²SCAN can be far narrower than a hybrid functional's.", "r²SCAN can choose the wrong magnetic order, or give one to a crystal that really has none."], "structure": {"cell": {"a": 14.534, "b": 3.359, "c": 6.675, "beta": 107.65}, "sites": [["Ag", "4i", 0.1457, 0, 0.3418], ["Ag", "4i", 0.1722, 0, 0.864], ["O", "4i", 0.0021, 0, 0.5951], ["F", "4i", 0.3143, 0, 0.3796], ["F", "4i", 0.3621, 0, 0.9173]], "relaxed_in": "r²SCAN", "starting_structure": "a calculated one from the Alexandria database"}, "values": {"is_altermagnet": false, "largest_spin_moment_within_a_sphere_μB": 0.49}, "ground_state": {"method": "r²SCAN", "program": "dft", "energy_above_hull_meV_per_atom": 63, "magnetic_order": "antiferromagnetic"}, "notes_on_the_results": {"notes": ["In the calculated order, spins are parallel out to 1.25 Å, and opposed in all of the O–O pairs at 3.36 Å and in all at 3.58 Å. The real crystal's pattern can be another.", "It isn't an altermagnet, since a translation takes one spin's atoms to the other's, which makes the two spins' bands the same at every k-point. None of the orders that were searched is one.", "The remaining notes are on the crystal's structure and ground state.", "The crystal's relaxation began in space group P-1 with 10 atoms in the primitive cell, and ended within 0.03 Å of the higher symmetry of space group C2/m."]}}